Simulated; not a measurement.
{"material": "amorphous In₅₅Si₂₅Al₁₃Zn₇ oxide", "nominal_atomic_percent": {"Al": 5.02, "In": 21.24, "O": 61.39, "Si": 9.65, "Zn": 2.7}, "how_its_cells_were_made": "The learned potential PET-MAD-S 1.6 cooled 6 melts of about 99 atoms (starting temperature 3300 to 4200 K) at 81 to 220 K/ps, with its pressure corrected to DFT's, to 45% of their starting temperature, and then to 300 K in a few ps. VASP, in r²SCAN+rVV10 without spin, then relaxed each glass's atoms and volume at 0 K. Springs kept the hot anions from pairing. So fast a quench leaves more disorder than a real glass has, and the composition may really crystallise or unmix.", "cell": "Number 5 of 6. One cell's values scatter about the glass's.", "atoms_in_the_cell": {"Al": 5, "In": 21, "O": 61, "Si": 10, "Zn": 2}, "structure": {"method": "A learned potential's quench, last relaxed in r²SCAN+rVV10 by our DFT code.", "cubic_cell_side_angstrom": 10.833, "positions_angstrom": {"Al": [[0.24, 9.64, 4.63], [3.25, 10.47, 5.16], [0.86, 5.43, 0.06], [4.7, 10.1, 10.5], [10.54, 3.82, 2.74]], "In": [[3.68, 7.87, 3.65], [1.73, 10.32, 8.7], [8.71, 6.86, 0.49], [6.02, 5.28, 6.08], [9.25, 6.2, 8.31], [4.73, 2.85, 3.82], [0.56, 6.68, 3.1], [10.01, 4.36, 5.75], [1.46, 7.44, 6.35], [8.68, 7.69, 5.57], [7.51, 10.75, 10.82], [8.84, 10.31, 7.26], [1.52, 4.31, 7.98], [2.73, 2.26, 10.27], [5.92, 10.24, 3.02], [9.15, 0.85, 4.21], [0.52, 0.22, 1.12], [10.14, 1.71, 8.86], [7.75, 4.19, 3.31], [3.58, 7.23, 8.99], [1.29, 1.75, 6.2]], "O": [[4.25, 4.41, 5.15], [0.31, 0.61, 4.78], [2.09, 8.34, 8.08], [8.83, 8.22, 7.84], [7.43, 6.55, 9.57], [6.92, 8.69, 6.05], [2.84, 1.36, 4.3], [5.64, 1.85, 7.0], [2.32, 6.26, 4.44], [1.59, 3.9, 5.48], [5.63, 7.92, 2.71], [3.67, 8.66, 10.78], [9.07, 3.63, 1.69], [2.63, 2.58, 8.06], [7.44, 6.03, 1.86], [6.71, 3.4, 5.15], [9.3, 2.94, 4.15], [4.62, 2.64, 0.06], [8.02, 10.46, 2.88], [8.12, 8.04, 3.46], [1.58, 4.11, 10.04], [6.05, 3.47, 2.26], [4.57, 9.79, 6.15], [1.95, 9.17, 5.01], [8.03, 1.13, 6.02], [3.62, 0.28, 9.48], [4.0, 9.9, 3.6], [1.95, 6.81, 10.6], [10.66, 3.01, 7.23], [0.64, 5.04, 1.74], [10.05, 5.2, 3.84], [4.76, 7.21, 5.38], [8.34, 9.0, 0.85], [6.64, 4.36, 10.64], [2.41, 0.96, 1.57], [2.18, 7.88, 2.15], [2.82, 5.74, 6.95], [9.35, 3.22, 9.96], [6.84, 5.92, 4.24], [5.6, 10.74, 1.05], [8.4, 5.7, 6.41], [7.25, 2.07, 0.47], [6.15, 9.69, 9.59], [0.67, 2.37, 2.73], [10.76, 7.72, 4.89], [3.14, 3.3, 2.64], [0.97, 1.11, 10.02], [0.04, 0.15, 7.61], [0.18, 5.82, 7.2], [9.4, 9.71, 5.37], [5.25, 7.75, 7.81], [4.74, 5.96, 9.98], [10.01, 7.67, 1.92], [8.48, 0.42, 9.04], [10.44, 9.89, 2.85], [6.19, 4.81, 8.01], [9.46, 1.07, 0.82], [2.63, 0.3, 6.75], [1.14, 9.35, 0.06], [10.17, 6.01, 10.15], [5.91, 1.17, 4.35]], "Si": [[6.9, 7.01, 3.03], [2.25, 1.98, 2.84], [5.98, 3.15, 0.64], [5.34, 8.43, 6.32], [2.2, 8.22, 0.55], [2.78, 5.02, 5.43], [9.03, 9.05, 2.38], [6.15, 5.4, 9.5], [6.58, 1.83, 5.75], [8.84, 2.56, 0.49]], "Zn": [[4.1, 1.19, 7.73], [6.97, 8.31, 8.63]]}}, "density": {"method": "The volume that VASP's r²SCAN+rVV10 gave after the learned potential's quench.", "known_error": "It was 4% from the measured density (root mean square) in 45 oxide glasses and dense films.", "g_per_cm3": 5.14}, "thermal_conductivity": {"method": "Calculated by the harmonic theory of Allen and Feldman, in r²SCAN+rVV10 without spin, by our plane-wave PAW DFT code. That relaxed the cell's atoms again at its volume, to 0.003 eV/Å, and found its force constants by perturbation theory, at 500 eV and Γ. They were interpolated to 4×4×4 wavevectors, with the long-ranged forces of the Born charges. A mode's diffusivity sums its couplings to the others by the heat flux, and we gave that sum's delta function a Gaussian's standard deviation of 1.2 meV, which is four spacings of the lower half of the modes. The modes have Bose–Einstein statistics, and the structure is frozen at every temperature. Anharmonicity, the long free paths of sound waves, any electrons' heat and a film's interfaces are left out.", "known_error": "It usually reads low, and it failed its check on films. For about 55 bulk oxide glasses at room temperature, it gave a median 0.8 of the measured value, and 0.65 to 1.1 for eight in ten. About a quarter of those were measured as diffusivities, which we multiplied by our own heat capacities. For 19 oxide and nitride films the median was 0.8 too, but that range was 0.5 to 1.6, and it predicted the changes between one laboratory's films no better than assuming none. In–Zn and In–Ga–Zn oxides read 0.45 to 0.75, and no oxide of Hf or Zr could be checked. Other temperatures are nearly unchecked, and the cold values can be much lower still, as Si₃N₄'s was at 100 K.", "at_300_k_w_per_m_k": 0.673, "along_x_y_and_z_at_300_k_w_per_m_k": [0.712, 0.669, 0.638], "by_temperature_w_per_m_k": {"100 K": 0.38, "150 K": 0.497, "200 K": 0.577, "250 K": 0.633, "300 K": 0.673, "400 K": 0.724, "500 K": 0.752, "600 K": 0.77}}, "dielectric_response": {"method": "Perturbation theory in r²SCAN+rVV10 by our DFT code, on a shifted 2×2×2 mesh, with the ions' part from the harmonic modes at Γ. One soft mode can dominate that part in a cell.", "known_error": "These weren't themselves checked against measurements. In 356 oxide cells both constants were a median 2% above those of a method in VASP, whose static constant erred by about 25% against measured oxides. That one was 1.6 to 1.8 times too high for five of nine films with much La or Zr, and only 0.4 to 0.6 of the four highest measured constants, those of Nb₂O₅, SrTa₂O₆, LaLuO₃ and a bismuth borate.", "electronic_dielectric_constant": 3.45, "static_dielectric_constant": 11.2, "mean_born_charges_e": {"Al": 2.86, "In": 3.2, "O": -1.93, "Si": 3.25, "Zn": 2.05}}, "notes_on_the_results": {"remarks": ["1 of the 6 melts showed Bragg peaks at first, and ended amorphous only when cooled again, faster."]}, "run_times": ["r²SCAN+rVV10 relaxation, perturbation theory with a field and Allen–Feldman sums in our DFT code (99 atoms): 710 s on 16 vCPUs (AMD EPYC)."]}